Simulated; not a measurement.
{"step": "Co(CO)3(NO)* → Co(CO)2(NO)* + CO*", "face": "CoSi₂(110)", "about": "Part of a network of reactions for the thermal atomic layer deposition of CoSi2 on itself. The slab was cut from the crystal at rev-vdW-DF2's lattice (a = 5.349 Å), and is 7.6 Å thick, with its lowest 60% of atoms held and Co and Si outermost. In rev-vdW-DF2 its surface energy is 16% above that of the lowest face that was tried, (111), at chemical potentials midway between those of the film's equilibria with its two neighbouring solids. In rev-vdW-DF2's tests of this slab with Cl, CO and an adatom, a finer k-mesh than the energies' moved an energy of adsorption by up to 0.03 eV (1.8%), a wider cell (where the site was the same) by 0.02 eV (1.3%), and more held layers by 0.03 eV (1.8%), where the percentages are of those energies' mean size.", "method": "Plane-wave PAW DFT in our DFT code. rev-vdW-DF2 made the structures and vibrations, from starts that learned potentials proposed, and r²SCAN+rVV10, optB88-vdW and RPBE are single points on those structures. optB88-vdW is close kin to rev-vdW-DF2, so their agreement shows little, and RPBE has no dispersion, so it binds large fragments too weakly. A star marks what is adsorbed. Each fragment is alone in its cell on a clean face, where a film that grows is crowded and rough. Energies are electronic, with no zero-point energy unless they say so. The slab is Co30Si60, with its lowest 54 atoms held, in a cell of 1.21 nm² by 25 Å, with a dipole correction. Its k-mesh is 2×2 shifted for structures and 3×3 shifted for energies, which are extrapolated from a Gaussian smearing of 0.2 eV. Each energy had a search for lower electronic states. rev-vdW-DF2's also tested for a magnet, and the other methods have spin only where it found one. Wavenumbers are with the slab held still, so by the reduced mass the stretch of a bond to one of its atoms is too low, by up to about half where that atom is much the lighter. Reactants and products are each at their lowest found, and apart, from runs that aren't among those timed here. For a metal complex that any cycle doses, a whole silane, H2, O2, O3 and N2O, that is only among the forms in which it lands from the gas. Free molecules and solids were relaxed in rev-vdW-DF2 too, in cells and meshes of their own, and each method has one cutoff for them and the slab. Atoms count as bonded within 1.22 times the sum of their covalent radii plus 0.1 Å, and hollows of different stacking aren't told apart.", "search": "The learned potential PET-MAD began 18 scans and 40 guesses with the bonds half made, and refined the lowest, which it also tried at 24 other places. Another learned potential climbed from 32 copies of the lowest tops. A second search began from a low pose of Co(CO)3(NO)* that DFT had relaxed, and DFT also tried pulling that apart. DFT tried 4 of the lowest paths, and a lower one may exist. Moves between sites and conformers are taken to be faster than the step. One calculator jumped between all these structures, which is the likely cause of any warning on its trajectory's energy.", "known_errors": ["Against 15 barriers of small molecules on Ru, Rh, Ir and NiAl, derived from measurements (three are those of functionals that match molecular beams, one of them RPBE), the mean absolute error was 0.41 eV (46% of the mean size) in rev-vdW-DF2, 0.50 (55%) in r²SCAN+rVV10, 0.35 (39%) in optB88-vdW and 0.16 (18%) in RPBE. On average rev-vdW-DF2 put the 7 from the gas 0.56 eV (77%) too low, the 5 splittings on the surface 0.29 eV (31%) too low and the 3 recombinations 0.28 eV (22%) too high. In rev-vdW-DF2, 29 differences between them of over 0.2 eV (0.87 on average) were 58% off, and 86% had the right sign. So rev-vdW-DF2 missed our pass mark (0.2 eV and 25%, with differences under 50% off and 85% right in sign). RPBE met it. Trends between faces are barely tested. No measured case had a halogen, a precursor or a large ligand, or was on Mo or a silicide.", "In all 26 whole reactions that were checked against tabulated enthalpies (of metal halides, carbonyls and RuO₄), all four methods put the way from the gaseous precursor to the film too far uphill, by a mean 1.6 to 1.9 eV a molecule (47% to 57% of the mean size). Their spread doesn't show this error, and how it's shared among the steps is unknown.", "A random 162 steps were searched again on PET-MAD alone, about three times as hard and from another seed. In rev-vdW-DF2 its top was over 0.1 eV lower (about 14% of a typical barrier) in 24, and that much higher in 11. Only 10 of the lower ones were converged saddles that lead to the products, and those were at most 0.5 eV lower.", "As a test of the program alone, VASP made r²SCAN+rVV10 single points on the same structures for 1099 steps of smaller fragments without spin. Its barriers differed from our DFT code's by a mean 0.004 eV (0.6% of their mean size), and by at most 0.03."], "outcome": "The top is a saddle that was converged on DFT's forces, with a negative curvature along its mode. DFT relaxations from its two sides gave the structures before and after it. Those could stop at 0.05 eV/Å, so either may be a shelf and no true minimum. The saddle's mode hardly changes the reacting Co–C distance, so it's mainly another motion, such as a turn, a slide or an approach to the slab.", "top_above_the_reactants_eV": {"r²SCAN+rVV10": 0.54, "optB88-vdW": 0.55, "RPBE": 0.67}, "top_above_the_free_molecule_eV": {"r²SCAN+rVV10": -2.24, "optB88-vdW": -1.83, "RPBE": -0.21, "signs": "agree"}, "reaction_energy_eV": {"rev-vdW-DF2": -0.66, "r²SCAN+rVV10": -0.7, "optB88-vdW": -0.73, "RPBE": -0.7, "range": "0.07 eV, 10% of their mean size (0.07 eV without RPBE)", "signs": "agree"}, "rates": {"about": "By transition-state theory, at kT/h over the highest in free energy of the top and the two sides, with no tunnelling, diffusion or count of equivalent paths. Where two fragments meet, a constant is per site, and is to be multiplied by both coverages. The adsorbate's atoms vibrate harmonically on a rigid slab, with imaginary modes and those under 50 cm⁻¹ raised to that, which understates the entropy of what is loosely bound.", "°C": [200, 300, 400], "forward": {"rev-vdW-DF2_zero_point_change_to_the_top_eV": 0.0, "rev-vdW-DF2_prefactor_over_the_top_at_300_°C_per_s": "1.4e+13", "log10_rate_constant_per_s": {"rev-vdW-DF2": [7.1, 8.2, 8.9], "r²SCAN+rVV10": [7.3, 8.4, 9.1], "optB88-vdW": [7.3, 8.3, 9.0], "RPBE": [6.0, 7.3, 8.2], "range": [1.3, 1.1, 0.9], "range_without_RPBE": [0.2, 0.2, 0.2]}}, "backward": {"rev-vdW-DF2_zero_point_change_to_the_top_eV": -0.01, "rev-vdW-DF2_prefactor_over_the_top_at_300_°C_per_s": "4.8e+12", "log10_rate_constant_per_s": {"rev-vdW-DF2": [-0.3, 2.0, 3.6], "r²SCAN+rVV10": [-0.5, 1.8, 3.4], "optB88-vdW": [-0.9, 1.5, 3.1], "RPBE": [-1.8, 0.7, 2.5], "range": [1.5, 1.3, 1.1], "range_without_RPBE": [0.6, 0.5, 0.5]}}, "from_the_gas": {"about": "Of an ideal gas that is trapped at every collision, and then either leaves or takes this step, on 15 sites a nm².", "collisions_per_site_and_s_at_10_Pa": [6100.0, 5600.0, 5100.0], "log10_chance_per_collision": {"rev-vdW-DF2": [0.0, 0.0, 0.0], "r²SCAN+rVV10": [0.0, 0.0, 0.0], "optB88-vdW": [0.0, 0.0, 0.0], "RPBE": [-3.9, -4.2, -4.4], "range": [3.9, 4.2, 4.4], "range_without_RPBE": [0.0, 0.0, 0.0]}}}, "in_rev-vdW-DF2": {"apart": {"Co(CO)3(NO)*": "Co to 2 Co and 2 Si; C to 1 Co (×2); N to 2 Si", "Co(CO)2(NO)*": "Co to 1 Co and 2 Si; C to 1 Co; N to 1 Si; O to 1 Si", "CO*": "C to 1 Co"}, "along_the_path": {"before": {"eV_against_the_top_on_the_structures_mesh": -0.2, "parting_Co1–C6_Å": 2.02, "bonded": "Co to 1 Co and 2 Si; C to 1 Co; N to 1 Si; O to 1 Co and 1 Si"}, "top": {"eV_against_the_top_on_the_structures_mesh": 0.0, "parting_Co1–C6_Å": 2.63, "bonded": "Co to 1 Co and 2 Si; C to 1 Co; N to 1 Si; O to 1 Co"}, "after": {"eV_against_the_top_on_the_structures_mesh": -0.39, "parting_Co1–C6_Å": 2.75, "bonded": "Co to 1 Co and 2 Si; C to 1 Co; N to 1 Co and 1 Si; O to 1 Co"}}, "at_the_top": {"bonds_to_the_slab_Å": {"Co1–Si(s)": [2.39, 2.6], "Co1–Co(s)": [2.54], "C6–Co(s)": [1.77], "N8–Si(s)": [1.84], "O9–Co(s)": [1.91]}, "own_bonds_Å": {"Co1–C2": 1.79, "C2–O3": 1.15, "Co1–C4": 1.77, "C4–O5": 1.15, "C6–O7": 1.16, "Co1–N8": 1.84, "N8–O9": 1.35}, "bader_charge_e": -1.44, "bader_charges_e": {"Co1": 0.5, "C2": 0.92, "O3": -1.1, "C4": 0.93, "O5": -1.1, "C6": 0.82, "O7": -1.11, "N8": -0.7, "O9": -0.6}, "work_function_eV": {"clean": 5.09, "with_it": 5.49}, "d_band_centre_of_the_bonded_atoms_when_clean_eV": -1.17, "largest_move_of_a_slab_atom_Å": 0.31, "wavenumbers_cm-1": "77i 47 51 59 79 81 95 106 144 187 318 338 357 374 407 429 439 440 466 477 493 518 649 934 1932 1989 2019", "structure_Å": "Co1 0.00 0.00 1.70; C2 -0.57 1.26 2.83; O3 -0.90 2.02 3.63; C4 0.84 -1.09 2.81; O5 1.35 -1.79 3.57; C6 2.36 1.17 1.81; O7 2.85 1.38 2.84; N8 -1.55 -0.91 1.27; O9 -2.74 -0.35 1.55; Co(s) 1.79 0.93 0.15; Si(s) 1.04 -1.31 -0.01; Si(s) -0.30 2.03 0.10; Si(s) -1.60 -2.28 0.04; Co(s) -3.65 -0.95 -0.02"}}, "doubts": ["Some of these results are doubtful; see the notes after them."], "notes_on_the_results": {"doubts": ["Co(CO)3(NO)* has a ligand that touches its Co only by another atom than the usual N, which is 2.76 Å away.", "Co(CO)3(NO)* is 0.16 eV higher in rev-vdW-DF2 in the lowest pose found with no bond past the usual limit.", "On PET-MAD the molecule broke as it landed in 19 of 112 tries, so it probably also has a faster way to split than this one."]}, "run_times": ["a search for a fragment's poses with the learned potential PET-MAD (99 atoms): 2,478 s on 16 vCPUs (Intel Xeon).", "a search for a step's saddles with the learned potential PET-MAD, 2 runs (99 atoms): 2,177 to 4,874 s each on 16 vCPUs (Intel Xeon).", "rev-vdW-DF2 search for a saddle and its ends in our DFT code, with the learned potential PET-MAD choosing the steps, 4 runs (99 atoms): 1,624 to 4,962 s each on 16 vCPUs (AMD EPYC, Intel Xeon).", "rev-vdW-DF2 relaxation of a slab in our DFT code (90 atoms): 25 s on 16 vCPUs (AMD EPYC).", "rev-vdW-DF2 single point on a slab in our DFT code, with a search for lower electronic states, 3 runs (90 to 99 atoms): 59 to 470 s each on 16 vCPUs (AMD EPYC, Intel Xeon).", "r²SCAN+rVV10 single point on a slab in our DFT code, with a search for lower electronic states, 2 runs (90 to 99 atoms): 132 to 393 s each on 16 vCPUs (AMD EPYC, Intel Xeon).", "optB88-vdW single point on a slab in our DFT code, with a search for lower electronic states, 2 runs (90 to 99 atoms): 148 to 154 s each on 16 vCPUs (Intel Xeon).", "RPBE single point on a slab in our DFT code, with a search for lower electronic states, 2 runs (90 to 99 atoms): 38 to 83 s each on 16 vCPUs (AMD EPYC, Intel Xeon).", "searches for saddles and their ends with a learned potential, and not DFT (99 atoms): 54 s on one shared H100.", "rev-vdW-DF2 force constants of an adsorbate by finite differences in our DFT code, 2 runs (99 atoms): 364 to 731 s each on 16 vCPUs (AMD EPYC, Intel Xeon)."]}